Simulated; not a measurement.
{"formula": "YMgZr2N", "space_group": "P4/mmm", "property": "orbital make-up of the electronic states", "method": {"name": "r²SCAN, with Löwdin's projections of the states", "program": "our DFT code", "known_error": "In our tests on 61 crystals, our DFT code and VASP agreed within 0.05 eV on a centre and 1 point on a share nine times in ten, but another choice of orbitals often changes a share by 10 to 60% of itself, and typically moves a centre by 0.1 eV, or by 0.3 for an early metal's d and 0.7 for a metal's p."}, "notes": ["Our DFT code projects the states on free atoms' orbitals, made orthogonal by Löwdin's method, and our own script averages over energy, so counts and shares are approximate.", "A shell's centre is the mean energy of the middle 80% of its filled states, over all its element's atoms, and its marks are the means around their 10% and 90% points. Its count includes its share of the bonds, so a formally empty shell has one too.", "What a shell has below the lowest energy that is counted, as in the 2s bands of N, O and F, is left out, so its count can be short.", "Energies are from the Fermi level, and states are counted down to −12 eV. A shell may have gaps between its marks, so its centre is a mean and needn't be a level. Weight in a distant band can pull a mark far out, and the centre too.", "Densities of states are of both spins, and are converged to about 5%, except beside narrow peaks and in dips. Those at the Fermi level are averaged over about 0.1 eV, so beside a steep edge they take in its tail.", "The rest of the states lies in shells that aren't named, such as most elements' outer s, or in no orbital, as between the atoms. Most metals' empty p shells aren't projected on, so their neighbours' counts and shares take in part of that weight.", "The d shell of Y is wide enough to take in part of the neighbours' states, so its weight in the filled states and at the Fermi level can be too high."], "values": {"filled_shells": {"Y 4d": {"electrons_per_atom": 2.3, "centre_eV": -1.68, "lower_mark_eV": -4.5, "upper_mark_eV": -0.4}, "Zr 4d": {"electrons_per_atom": 3.0, "centre_eV": -1.67, "lower_mark_eV": -4.7, "upper_mark_eV": -0.3}, "N 2p": {"electrons_per_atom": 4.1, "centre_eV": -4.48, "lower_mark_eV": -5.6, "upper_mark_eV": -3.3}}, "states_at_the_fermi_level_per_eV_per_atom": 0.49, "mean_states_per_eV_per_atom_in_ranges_from_the_fermi_level": {"−1.5 to 0 eV": 0.78, "−0.3 to 0 eV": 0.51, "0 to 0.3 eV": 0.53, "0 to 1.5 eV": 0.75}, "shares_at_the_fermi_level_percent": {"Zr 4d": 71, "Y 4d": 21, "N 2p": 2, "the rest": 7}, "states_at_the_fermi_level_per_eV_per_atom_of_its_element": {"Y 4d": 0.51, "Zr 4d": 0.86, "N 2p": 0.047}}, "structure": {"cell": {"a": 4.54, "c": 4.817}, "sites": [["Y", "1a", 0, 0, 0], ["Mg", "1c", 0.5, 0.5, 0], ["Zr", "2e", 0, 0.5, 0.5], ["N", "1b", 0, 0, 0.5]], "relaxed_in": "r²SCAN", "starting_structure": "a calculated one from the Alexandria database"}, "ground_state": {"method": "r²SCAN", "program": "our DFT code", "energy_above_hull_meV_per_atom": 96, "magnetic_order": "none"}, "notes_on_the_results": {"notes": ["Within 1.5 eV of the Fermi level the density of states, per eV and atom and averaged over about 0.1 eV, is highest (1.12) at +1.15 eV. Within 1.5 eV of the Fermi level it is lowest (0.49) at the Fermi level."]}, "run_times": {"this_property": ["Our DFT code, r²SCAN single point with density of states (5 atoms, 8×8×8 k-mesh, 3,150-point k-mesh for the density of states): 39 s on 4 vCPUs (Intel Xeon)."]}}